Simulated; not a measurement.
{"formula": "K2PaTe3", "space_group": "C2/m", "property": "band gap", "method": {"name": "HSE06, without phonons or spin–orbit coupling", "program": "dft", "known_error": "We have no test on such magnets, and in our tests on four magnetic dioxides of actinides HSE06 missed the measured gap by 0.3 eV on average."}, "notes": ["Whether the gap is direct is judged in the zone of the magnetic cell, which is twice as large as the crystal's primitive cell and folds its bands.", "Spin–orbit coupling, which is left out, splits a partly filled f shell, and may change this gap markedly.", "The remaining notes are on the crystal's structure and ground state.", "Few compounds of Pa have been made, so a missing competing phase is likelier than usual.", "A partly filled 5f shell has several states in r²SCAN, and a calculation can end in one that is up to 0.1 eV per atom above the lowest, with another gap and another ranking of the magnetic orders.", "r²SCAN+rVV10 can choose the wrong magnetic order, or give one to a crystal that really has none."], "caution": "The crystal's structure or ground state is in some doubt; see the notes after the results.", "values": {"band_gap_eV": 2.58, "gap_type": "direct", "least_direct_gap_eV": 2.58, "band_gap_with_spin_orbit_eV": null}, "structure": {"cell": {"a": 8.078, "b": 13.987, "c": 8.471, "beta": 108.64}, "sites": [["K", "2a", 0, 0, 0], ["K", "2d", 0, 0.5, 0.5], ["K", "4g", 0, 0.3452, 0], ["Pa", "4h", 0, 0.1682, 0.5], ["Te", "4i", 0.2088, 0, 0.7144], ["Te", "8j", 0.2435, 0.1823, 0.2806]], "relaxed_in": "r²SCAN+rVV10", "starting_structure": "a calculated one from the Alexandria database"}, "ground_state": {"method": "r²SCAN+rVV10", "program": "dft", "energy_above_hull_meV_per_atom": 0, "band_gap_eV": 0.93, "band_gap_with_spin_orbit_eV": 0.72, "magnetic_order": "antiferromagnetic"}, "notes_on_the_results": {"notes": ["HSE06 with spin–orbit coupling isn't set up here for magnets. The change that the coupling makes in r²SCAN+rVV10 would leave a gap of 2.38 eV, but what it does to this partly filled shell there needn't hold in HSE06.", "The remaining notes are on the crystal's structure and ground state.", "The ground state's moments on protactinium are the spins alone, without the orbital moments that spin–orbit coupling brings. The real moments on protactinium, and their order, may be quite different, or they may vanish.", "The ground state's band edges weren't searched for again with spin–orbit coupling, so its gap with that may be too wide."]}, "run_times": {"this_property": ["HSE06 single point with band energies, 2 runs (24 atoms, 12 k-points, bands at 5 k-points, spin-polarised): 18 to 20 min each on 32 vCPUs (Intel Xeon).", "PBEsol+U single point, 2 runs (24 atoms, 4 k-points, spin-polarised): 22 s to 7.2 min each on 4 vCPUs (Intel Xeon).", "PBEsol+U search for the lowest filling of the orbitals (24 atoms, 4 k-points, spin-polarised, light settings): 6.2 min on 4 vCPUs (Intel Xeon).", "Together these used 21 vCPU-hours."]}}